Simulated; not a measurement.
{"material": "amorphous SiO₂/largely crystalline HfO₂ with an oxide layer of 75% Ga and 25% Be", "family": "dipole layers between amorphous silica and largely crystalline hafnia", "design": {"dopant": "Be", "codopant": "Ga", "share": 75}, "added_cations_1e14_per_cm2": {"Be": 1.81, "Ga": 5.44}, "method": "Learned potentials made this structure. NEP89 quenched the two films, and PET-MAD relaxed them, and then, with every mass set to 25 u, melted the middle of the stack at 5000 K, held it at 3200 K for 4.5 ps, cooled it to 1400 K in 9 ps and then to 100 K, and relaxed it. r²SCAN at 500 eV (PAW, Γ point, dipole correction) then relaxed it for up to 12 steps, towards 0.12 eV/Å. Atoms tagged 0 stayed where the potentials put them, and those tagged 2 moved as one body. The undoped stacks' and crystalline oxides' values were calculated beforehand in the DFT code, with the same PAW files. A threshold shift is the vacuum step of a blank, which is the same stack with a layer of HfO₂, less this stack's.", "check_against_measurements": "This method missed its check: for six elements, differences between mean shifts were 0.32 V off, where 0.25 was allowed and predicting no change gives 0.44. That supports a large change's direction, and not its size. The other quantities are unchecked. No measured shift was compared for Be. No measured shift was compared for Ga.", "limits": "There is no silicon channel, gate metal or fixed charge, and the layer was put at the interface by hand. The potentials have no explicit long-range electrostatics. PET-MAD's energies favour large dipoles more than r²SCAN's do, so it probably exaggerates differences between layers. The slab's free faces can set its gap. The melt's height is fixed by an assumed volume for each oxide, which the added thickness mostly repeats.", "note": "This is one small glass. Its step scatters from glass to glass by 0.6 to 1.2 V, depending on the layer, so only the mean of many is a prediction. A state's shares are as the DFT code divides it among the atoms, and another division would give other shares.", "zero_of_the_shifts": "The blank only adds HfO₂ to HfO₂, which should shift nothing, yet its vacuum step lies 0.26 ± 0.05 V from that of the stack with no layer, for an unknown cause. So the zero of these shifts is unsure by about that much, and those from the blank were mostly more negative than the measured ones.", "threshold_shift_of_all_cells_V": {"mean": 0.163, "standard_error": 0.08, "cells": 128, "mean_from_the_stack_with_no_layer": 0.428}, "r2SCAN": {"vacuum_step_hafnia_less_silica_eV": -0.822, "slab_gap_eV": 3.896, "highest_filled_state_shares": {"O": 0.96, "Si": 0.0, "Hf": 0.04, "Ga": 0.0, "Be": 0.0}, "lowest_empty_state_shares": {"O": 0.53, "Si": 0.02, "Hf": 0.32, "Ga": 0.11, "Be": 0.02}, "threshold_shift_V": -0.838, "largest_force_left_eV_per_angstrom": 0.088, "dopants": {"Be": {"effective_coordination_number": 2.88, "oxygen_bond_angstrom": 1.549, "share_of_its_oxygens_on_Si": 0.2, "share_of_its_oxygens_on_Hf": 0.6}, "Ga": {"effective_coordination_number": 4.15, "oxygen_bond_angstrom": 1.86, "share_of_its_oxygens_on_Si": 0.14, "share_of_its_oxygens_on_Hf": 0.81}}, "Si_O_Si_bridges": 44, "oxygens_on_one_Si": 8, "O_O_bonds": 0}, "structure_from_the_learned_potentials": {"cell_angstrom": [10.5, 10.5, 28.0], "elements": "O O O O O O Si O O O O Si O Si O O O O O O Si Si O O O Si O O Si Si O O Si O O O Si Si O O O Si O Si O Si O O O O O Si Si Si O O Si Si O Si O Si O Si O O O Si O O O Si O Hf Hf O O Hf O Hf Hf O O Hf O O Hf O O O O O Hf Hf Hf O O O O O O Hf O Hf O O O Hf O Hf O Hf Hf Hf O O Hf O O O O O O Hf O O O O O O O O Hf O O O Hf Hf O O Hf Hf O O O Ga O O Ga O Be O O O O Be Ga Ga Ga O O O Ga", "tags": "0111001010010010101010111001010000101100101101000110011100100100110111011222112211222222211111112221222212221112211111212111122211211221212221111111111111111111111", "positions_angstrom": [[5.513, 0.102, 5.332], [9.792, 0.411, 9.498], [10.335, 3.004, 12.402], [5.97, 7.208, 10.453], [1.048, 9.253, 6.096], [4.401, 6.578, 8.221], [4.317, 3.653, 9.43], [0.268, 1.223, 5.291], [7.4, 2.293, 11.237], [9.171, 1.807, 7.278], [7.974, 6.078, 5.163], [6.023, 1.534, 10.948], [6.774, 4.021, 6.142], [9.333, 6.546, 7.905], [6.7, 7.983, 13.115], [2.059, 8.61, 8.41], [9.351, 8.7, 10.95], [5.366, 3.629, 8.223], [9.447, 6.542, 9.496], [2.837, 3.448, 8.783], [5.044, 7.752, 9.218], [8.251, 4.642, 5.942], [4.038, 4.991, 10.338], [8.036, 6.341, 11.697], [4.148, 3.435, 13.086], [6.03, 10.327, 8.347], [4.247, 4.987, 6.179], [6.261, 0.304, 9.893], [10.263, 1.562, 8.43], [2.372, 8.495, 9.944], [8.074, 7.434, 7.35], [4.642, 2.486, 5.924], [9.298, 1.867, 5.657], [9.106, 3.44, 5.22], [2.925, 5.764, 12.456], [2.879, 0.58, 5.832], [4.733, 2.042, 13.643], [2.602, 5.593, 10.893], [4.71, 0.629, 7.806], [7.489, 8.835, 5.236], [1.374, 9.495, 10.695], [4.408, 0.924, 6.216], [2.082, 6.971, 10.326], [0.849, 1.728, 12.257], [7.22, 0.104, 7.293], [4.186, 5.067, 13.138], [5.75, 8.758, 8.109], [9.016, 5.047, 7.331], [2.831, 7.26, 6.275], [1.78, 1.994, 10.912], [5.412, 1.067, 12.462], [1.318, 0.357, 6.212], [1.547, 7.996, 7.002], [1.577, 3.192, 9.825], [5.618, 5.65, 12.673], [1.418, 4.559, 10.642], [7.268, 7.373, 5.917], [4.265, 6.544, 6.599], [3.971, 1.222, 14.812], [5.257, 3.793, 6.61], [1.049, 0.831, 7.749], [6.508, 6.877, 11.977], [5.643, 7.14, 5.956], [7.098, 10.354, 5.681], [4.838, 2.497, 10.423], [3.973, 8.679, 10.062], [0.276, 7.023, 7.285], [10.315, 9.995, 10.741], [8.172, 4.054, 13.671], [0.186, 2.967, 9.058], [8.124, 0.929, 5.019], [9.363, 7.066, 11.012], [9.037, 9.791, 19.397], [0.478, 1.934, 22.55], [0.479, 7.189, 22.548], [5.732, 3.087, 22.972], [0.009, 4.625, 18.044], [0.202, 8.292, 15.952], [9.233, 8.339, 22.973], [9.23, 9.774, 21.444], [7.54, 8.466, 14.959], [9.887, 1.326, 18.265], [2.224, 8.337, 22.974], [7.478, 7.19, 22.553], [7.478, 0.685, 20.964], [3.978, 0.685, 20.962], [2.229, 4.523, 21.451], [5.729, 8.338, 22.981], [9.229, 5.896, 22.922], [5.329, 4.429, 19.348], [2.48, 4.858, 19.263], [9.319, 9.579, 15.045], [5.498, 0.715, 16.424], [9.694, 5.501, 13.587], [6.669, 4.09, 17.87], [2.904, 7.395, 18.591], [7.482, 3.411, 21.157], [3.979, 5.936, 20.966], [0.482, 5.928, 20.969], [7.747, 2.749, 18.725], [0.48, 3.402, 21.159], [3.978, 7.187, 22.553], [5.726, 0.647, 22.918], [2.228, 9.772, 21.443], [6.065, 7.4, 15.97], [0.479, 8.652, 21.15], [2.232, 5.895, 22.923], [5.73, 4.528, 21.447], [4.374, 5.296, 17.34], [3.518, 3.428, 18.182], [1.385, 6.568, 16.454], [5.728, 9.775, 21.449], [9.233, 4.525, 21.45], [7.852, 0.796, 18.66], [5.828, 10.432, 18.363], [0.143, 8.055, 18.116], [1.058, 6.287, 18.482], [2.308, 3.69, 16.552], [2.227, 3.084, 22.98], [2.078, 2.079, 18.457], [3.979, 3.41, 21.162], [6.385, 10.186, 14.828], [3.759, 10.058, 16.701], [3.963, 9.162, 18.467], [6.558, 4.493, 15.783], [9.228, 0.644, 22.917], [3.98, 8.658, 21.164], [0.478, 0.678, 20.965], [5.444, 7.702, 18.839], [7.991, 8.688, 16.987], [7.478, 5.937, 20.969], [0.916, 10.078, 16.828], [0.417, 10.107, 18.754], [9.229, 3.086, 22.976], [5.727, 5.896, 22.921], [1.599, 9.018, 14.695], [7.479, 1.941, 22.546], [0.53, 2.8, 17.461], [7.478, 8.659, 21.162], [2.228, 0.642, 22.915], [3.978, 1.937, 22.547], [2.034, 0.321, 15.229], [2.328, 9.86, 19.353], [7.538, 5.796, 18.066], [6.155, 2.322, 14.44], [5.272, 5.816, 15.849], [9.241, 7.024, 14.814], [0.786, 4.84, 14.352], [2.105, 5.175, 15.496], [10.452, 6.496, 12.04], [6.83, 0.867, 13.931], [1.766, 1.297, 13.487], [7.646, 1.08, 16.626], [5.116, 2.506, 17.307], [3.861, 5.469, 14.704], [7.014, 3.676, 14.604], [8.592, 2.556, 12.572], [6.978, 7.469, 17.804], [9.112, 0.861, 15.432], [10.294, 0.492, 12.0], [0.201, 1.778, 15.686], [8.306, 1.2, 13.773], [4.267, 6.167, 19.07]]}, "structure_after_r2SCAN": {"cell_angstrom": [10.5, 10.5, 28.0], "elements": "O O O O O O Si O O O O Si O Si O O O O O O Si Si O O O Si O O Si Si O O Si O O O Si Si O O O Si O Si O Si O O O O O Si Si Si O O Si Si O Si O Si O Si O O O Si O O O Si O Hf Hf O O Hf O Hf Hf O O Hf O O Hf O O O O O Hf Hf Hf O O O O O O Hf O Hf O O O Hf O Hf O Hf Hf Hf O O Hf O O O O O O Hf O O O O O O O O Hf O O O Hf Hf O O Hf Hf O O O Ga O O Ga O Be O O O O Be Ga Ga Ga O O O Ga", "tags": "0111001010010010101010111001010000101100101101000110011100100100110111011222112211222222211111112221222212221112211111212111122211211221212221111111111111111111111", "positions_angstrom": [[5.513, 0.102, 5.332], [9.798, 0.422, 9.503], [10.406, 3.038, 12.39], [6.008, 7.246, 10.43], [1.048, 9.253, 6.096], [4.401, 6.578, 8.221], [4.318, 3.654, 9.432], [0.268, 1.223, 5.291], [7.458, 2.353, 11.174], [9.171, 1.807, 7.278], [7.974, 6.078, 5.163], [6.074, 1.584, 10.94], [6.774, 4.021, 6.142], [9.333, 6.546, 7.905], [6.799, 8.115, 13.045], [2.059, 8.61, 8.41], [9.372, 8.725, 10.929], [5.366, 3.629, 8.223], [9.456, 6.546, 9.489], [2.837, 3.448, 8.783], [5.048, 7.754, 9.213], [8.251, 4.642, 5.942], [4.058, 4.998, 10.333], [8.072, 6.391, 11.682], [4.243, 3.567, 13.166], [6.03, 10.327, 8.347], [4.247, 4.987, 6.179], [6.276, 0.332, 9.888], [10.263, 1.562, 8.43], [2.386, 8.499, 9.943], [8.074, 7.434, 7.35], [4.642, 2.486, 5.924], [9.298, 1.867, 5.657], [9.106, 3.44, 5.22], [2.962, 5.807, 12.454], [2.879, 0.58, 5.832], [4.817, 2.15, 13.676], [2.627, 5.599, 10.898], [4.71, 0.629, 7.806], [7.489, 8.835, 5.236], [1.397, 9.504, 10.692], [4.408, 0.924, 6.216], [2.114, 6.97, 10.308], [0.892, 1.743, 12.274], [7.22, 0.104, 7.293], [4.242, 5.197, 13.179], [5.75, 8.758, 8.109], [9.016, 5.047, 7.331], [2.831, 7.26, 6.275], [1.818, 1.995, 10.918], [5.509, 1.182, 12.491], [1.318, 0.357, 6.212], [1.547, 7.996, 7.002], [1.589, 3.19, 9.837], [5.66, 5.782, 12.678], [1.447, 4.563, 10.648], [7.268, 7.373, 5.917], [4.265, 6.544, 6.599], [4.058, 1.318, 14.827], [5.257, 3.793, 6.61], [1.049, 0.831, 7.749], [6.564, 6.967, 11.955], [5.643, 7.14, 5.956], [7.098, 10.354, 5.681], [4.856, 2.514, 10.43], [3.986, 8.688, 10.054], [0.276, 7.023, 7.285], [10.344, 10.018, 10.747], [8.239, 4.16, 13.621], [0.197, 2.962, 9.066], [8.124, 0.929, 5.019], [9.401, 7.096, 10.997], [9.261, 10.024, 19.401], [0.729, 2.174, 22.566], [0.729, 7.429, 22.564], [5.982, 3.327, 22.988], [0.186, 4.839, 18.159], [0.151, 8.458, 16.122], [9.483, 8.579, 22.989], [9.48, 10.014, 21.46], [7.706, 8.606, 14.846], [10.055, 1.622, 18.378], [2.474, 8.576, 22.99], [7.729, 7.43, 22.569], [7.729, 0.925, 20.98], [4.228, 0.925, 20.978], [2.479, 4.763, 21.468], [5.98, 8.578, 22.997], [9.48, 6.136, 22.938], [5.558, 4.669, 19.368], [2.709, 5.047, 19.29], [9.431, 9.753, 14.942], [5.645, 0.864, 16.454], [9.771, 5.599, 13.581], [6.774, 4.292, 17.817], [3.141, 7.556, 18.609], [7.733, 3.651, 21.173], [4.229, 6.176, 20.982], [0.732, 6.168, 20.985], [7.851, 2.976, 18.694], [0.731, 3.642, 21.175], [4.229, 7.427, 22.569], [5.976, 0.887, 22.934], [2.478, 10.012, 21.459], [6.288, 7.592, 15.966], [0.729, 8.892, 21.166], [2.482, 6.134, 22.939], [5.981, 4.767, 21.463], [4.61, 5.457, 17.331], [3.637, 3.613, 18.141], [1.421, 6.768, 16.513], [5.979, 10.015, 21.465], [9.483, 4.765, 21.467], [8.054, 1.046, 18.708], [6.036, 10.585, 18.379], [0.388, 8.283, 18.26], [1.254, 6.498, 18.579], [2.426, 3.958, 16.557], [2.477, 3.324, 22.996], [2.213, 2.241, 18.37], [4.23, 3.65, 21.178], [6.518, 10.312, 14.856], [3.924, 10.19, 16.755], [4.192, 9.322, 18.516], [6.652, 4.676, 15.704], [9.478, 0.884, 22.933], [4.23, 8.898, 21.18], [0.729, 0.918, 20.981], [5.711, 7.86, 18.786], [8.463, 8.619, 16.868], [7.728, 6.177, 20.985], [0.908, 10.313, 16.844], [0.643, 10.393, 18.804], [9.48, 3.326, 22.993], [5.977, 6.136, 22.937], [1.64, 9.11, 14.803], [7.73, 2.181, 22.562], [0.639, 3.042, 17.448], [7.728, 8.898, 21.178], [2.478, 0.882, 22.931], [4.228, 2.177, 22.564], [2.122, 0.379, 15.264], [2.558, 10.057, 19.368], [7.773, 5.917, 17.988], [6.241, 2.433, 14.479], [5.41, 6.039, 15.811], [9.323, 7.153, 14.708], [0.858, 4.981, 14.386], [2.162, 5.436, 15.508], [10.511, 6.529, 11.995], [6.922, 0.992, 13.948], [1.804, 1.326, 13.511], [7.812, 1.187, 16.658], [5.231, 2.659, 17.306], [3.937, 5.718, 14.712], [7.087, 3.801, 14.567], [8.642, 2.667, 12.516], [7.253, 7.604, 17.755], [9.225, 1.022, 15.394], [10.338, 0.51, 12.005], [0.233, 2.031, 15.699], [8.376, 1.34, 13.743], [4.515, 6.338, 19.072]]}, "run_times": ["melt and quench of 2 cells with the learned potential PET-MAD, 64 runs (163 atoms): 2,956 to 6,486 s each on 4 vCPUs (AMD EPYC).", "r²SCAN relaxation, 128 runs (163 atoms): 114 to 1,093 s each on 16 vCPUs (AMD EPYC, Intel Xeon).", "HSE06 single point, 4 runs (163 atoms): 380 to 1,127 s each on 16 vCPUs (AMD EPYC, Intel Xeon)."]}